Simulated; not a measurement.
{"formula": "SCl2", "space_group": "P2_12_12_1", "property": "band gap", "method": {"name": "HSE06, without phonons or spin–orbit coupling, but for the values that name the coupling", "program": "dft", "known_error": ""}, "notes": ["HSE06's band edges were sought on its k-mesh, at points where the ground state's bands lie at or near their edges, and where its own levels pointed to a narrower gap. So a place that symmetry doesn't fix is usually taken from those bands, and is only rough.", "Coordinates of k are in the reciprocal axes of the conventional cell."], "caution": "The crystal's structure or ground state is in some doubt; see the notes after the results.", "structure": {"cell": {"a": 3.935, "b": 9.08, "c": 16.913}, "sites": [["S", "4a", 0.1292, 0.2088, 0.3552], ["S", "4a", 0.2342, 0.3031, 0.8096], ["Cl", "4a", 0.0227, 0.52, 0.0917], ["Cl", "4a", 0.0288, 0.2974, 0.921], ["Cl", "4a", 0.0585, 0.4982, 0.7669], ["Cl", "4a", 0.0684, 0.8646, 0.0734]], "relaxed_in": "r²SCAN+rVV10", "starting_structure": "a calculated one from the Materials Project"}, "values": {"band_gap_eV": 3.25, "gap_type": "indirect", "valence_top_at": "zone-boundary point k = (0.5, 0.5, 0)", "conduction_bottom_at": "Γ", "least_direct_gap_eV": 3.31, "least_direct_gap_at": "near k = (0.09, 0, 0)", "band_gap_with_spin_orbit_eV": 3.25}, "ground_state": {"method": "r²SCAN+rVV10", "program": "dft", "energy_above_hull_meV_per_atom": 61, "band_gap_eV": 2.24, "magnetic_order": "none"}, "notes_on_the_results": {"notes": ["Spin–orbit coupling doesn't change the gap in r²SCAN on this structure, and so is taken not to change HSE06's.", "The remaining notes are on the crystal's structure and ground state.", "The crystal's relaxation moved far from the starting structure."]}, "run_times": {"this_property": ["HSE06 single point with band energies (24 atoms, 24 k-points, bands at 5 k-points): 76 s on 32 vCPUs (Intel Xeon).", "r²SCAN single point (24 atoms, 16 k-points): 13 s on 4 vCPUs (AMD EPYC).", "r²SCAN single point (24 atoms, 72 k-points): 15 s on 16 vCPUs (Intel Xeon).", "r²SCAN single point with band energies, 2 runs (24 atoms, 16 k-points): 17 s (bands at 25 k-points) and 24 s (bands at 43 k-points) on 16 vCPUs (Intel Xeon).", "r²SCAN+SOC single point with band energies (24 atoms, 16 k-points, with a search for the band edges over many further k-points): 68 s on 16 vCPUs (AMD EPYC).", "Together these used 74 vCPU-minutes.", "Of these, the runs added for a study of the band edges with spin–orbit coupling (methods run: r²SCAN, r²SCAN+SOC) used 34 vCPU-minutes.", "A calculation may also rest on runs that weren't added for it."]}}